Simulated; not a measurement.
{"formula": "CaMg5Sn2", "space_group": "Immm", "property": "electric field gradients and quadrupole couplings", "method": {"name": "r²SCAN", "program": "dft", "known_error": "In our tests on 74 crystals, 83 quadrupole couplings of various elements lay typically 10% from the measured ones, and within 25% four times in five, though small ones can be far off."}, "notes": ["The gradients are for atoms at rest. Vzz is the tensor's principal value of largest size. A coupling is the size of eQVzz/h, for the isotope's tabulated quadrupole moment Q (Stone, IAEA, INDC(NDS)-0833, 2021). A site's number counts its element's sites in the structure's order.", "Spin–orbit coupling is left out, which can move the gradients at and beside Sn. In our tests it moved some heavy elements' by next to nothing, and Bi's in Bi₂Se₃ by over half."], "caution": "Some of these results are doubtful; see the notes after them.", "structure": {"cell": {"a": 4.454, "b": 8.533, "c": 10.792}, "sites": [["Ca", "2a", 0, 0, 0], ["Mg", "2d", 0.5, 0, 0.5], ["Mg", "8l", 0, 0.1808, 0.3546], ["Sn", "4j", 0.5, 0, 0.23]], "relaxed_in": "r²SCAN", "starting_structure": "a calculated one from the Alexandria database"}, "values": {"sites": {"Ca": {"Vzz_1e21_V_per_m2": 2.14, "asymmetry": 0.01, "isotope": "43Ca", "quadrupole_coupling_size_MHz": 2.11, "highest_NQR_line_MHz": 0.453}, "Mg1": {"Vzz_1e21_V_per_m2": -0.81, "asymmetry": 0.58, "Vzz_axis": "along c (towards a neighbouring Sn)", "isotope": "25Mg", "quadrupole_coupling_size_MHz": 3.87, "highest_NQR_line_MHz": 1.1}, "Mg2": {"Vzz_1e21_V_per_m2": 0.46, "asymmetry": 0.91, "Vzz_axis": "along a", "isotope": "25Mg", "quadrupole_coupling_size_MHz": 2.22, "highest_NQR_line_MHz": 0.596}, "Sn": {"Vzz_1e21_V_per_m2": -4.75, "asymmetry": 0.69}}}, "ground_state": {"method": "r²SCAN", "program": "dft", "energy_above_hull_meV_per_atom": 84, "magnetic_order": "none"}, "notes_on_the_results": {"notes": ["At Ca and Sn, a coarser mesh of k-points may change the gradient by up to a quarter, or by 0.04 × 10²¹ V/m² where it is small.", "Where the asymmetry is near 1, Vzz's sign and axis say little."]}, "run_times": {"this_property": ["r²SCAN single point with electric field gradients, 2 runs (8 atoms): 11 s (1,080 k-points) and 19 s (2,160 k-points) on 16 vCPUs (AMD EPYC)."]}}